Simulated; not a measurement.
{"fragment": "Rh(CH3)(PF3)2", "formula": "RhP2CH3F6", "face": "Rh(211)", "about": "Part of a network of reactions for the thermal atomic layer deposition of Rh on itself. The slab was cut from the crystal at rev-vdW-DF2's lattice (a = 3.811 Å), and is 8.4 Å thick, with its lowest 50% of atoms held. It has (111) terraces three atoms wide, between (100) steps. In rev-vdW-DF2's tests of this slab with Cl, CO and an adatom, a finer k-mesh than the energies' moved an energy of adsorption by up to 0.02 eV (1.3%), a wider cell (where the site was the same) by 0.006 eV (0.4%), and more held layers by 0.03 eV (1.7%), where the percentages are of those energies' mean size. The clean slab has no moment in rev-vdW-DF2, but r²SCAN+rVV10 has a magnetic state that is 2 meV an atom lower, which isn't used.", "method": "Plane-wave PAW DFT. rev-vdW-DF2 made the structures and vibrations, from starts that learned potentials proposed, and r²SCAN+rVV10, optB88-vdW and RPBE are single points on those structures. optB88-vdW is close kin to rev-vdW-DF2, so their agreement shows little, and RPBE has no dispersion, so it binds large fragments too weakly. A star marks what is adsorbed. Each fragment is alone in its cell on a clean face, where a film that grows is crowded and rough. Energies are electronic, with no zero-point energy unless they say so. The slab is Rh120, with its lowest 60 atoms held, in a cell of 1.78 nm² by 25 Å, with a dipole correction. Its k-mesh is 2×2 shifted for structures and 2×2 shifted for energies, which are extrapolated from a Gaussian smearing of 0.2 eV. Each energy had a search for lower electronic states. rev-vdW-DF2's also tested for a magnet, and the other methods have spin only where it found one. Free molecules and solids were relaxed in rev-vdW-DF2 too, in cells and meshes of their own, and each method has one cutoff for them and the slab. Atoms count as bonded within 1.22 times the sum of their covalent radii plus 0.1 Å, and hollows of different stacking aren't told apart. Wavenumbers are with the slab held still, so by the reduced mass the stretch of a bond to one of its atoms is too low, by up to about half where that atom is much the lighter.", "search": "The learned potential PET-MAD relaxed 112 starts, which were made by docking it at random sites. It then tried 96 changes to the lowest. Another learned potential relaxed 144 more starts. DFT relaxed 4 of the proposed structures.", "known_errors": ["Against 9 binding energies of H, O and small molecules on Ru, Rh and Ir, derived from measurements, the mean absolute error was 0.33 eV (29% of the mean size) in rev-vdW-DF2, 0.49 (43%) in r²SCAN+rVV10, 0.33 (29%) in optB88-vdW and 0.29 (25%) in RPBE. In rev-vdW-DF2, all of them were too strong. RPBE's error is mostly that of NH₃ and two alkanes, which it binds too weakly or not at all. In rev-vdW-DF2, 7 differences between them of over 0.2 eV (0.61 on average) were 25% off, and 100% had the right sign. So rev-vdW-DF2 missed our pass mark (0.2 eV and 25%, with differences under 50% off and 85% right in sign). Trends between faces are barely tested. No measured case had a halogen, a precursor or a large ligand, or was on Mo or a compound.", "In all 26 whole reactions that were checked against tabulated enthalpies (of metal halides, carbonyls and RuO₄), all four methods put the way from the gaseous precursor to the film too far uphill, by a mean 1.6 to 1.9 eV a molecule (47% to 57% of the mean size). Their spread doesn't show this error, and how it's shared among the steps is unknown.", "A random 75 early fragments were searched again, about three times as hard and from another seed. In rev-vdW-DF2 that found a state over 0.1 eV lower (3% of a mean formation energy) in 6 of them, by at most 0.8 eV. The larger ones among them had had about 50 to 65 starts on PET-MAD, where later ones have 112."], "first_starts_that_became_something_else_on_PET-MAD": {"Rh(CH3)(PF3)* + PF3*": 19, "Rh(CH3)(PF2)(PF3)* + F*": 16, "Rh(PF3)2* + CH3*": 8, "Rh(PF2)(PF3)* + CH3* + F*": 8, "others": 27}, "formation_energy_eV": {"reaction": "Rh(solid) + CH4(g) + 6 HF(g) + 2 PH3(g) → Rh(CH3)(PF3)2* + 6.5 H2(g)", "rev-vdW-DF2": -5.15, "r²SCAN+rVV10": -6.16, "optB88-vdW": -5.38, "RPBE": -2.45, "range": "3.71 eV, 78% of their mean size (1.01 eV without RPBE)", "signs": "agree"}, "in_rev-vdW-DF2": {"bonded": "Rh to 5 Rh; C to 1 Rh; H to 1 Rh; P to 1 Rh (×2)", "bonds_to_the_slab_Å": {"Rh1–Rh(s)": [2.66, 2.67, 2.69, 2.71, 2.72], "C2–Rh(s)": [2.23], "H4–Rh(s)": [1.89], "P7–Rh(s)": [2.85], "P11–Rh(s)": [2.25]}, "own_bonds_Å": {"Rh1–C2": 2.17, "C2–H4": 1.2, "Rh1–P7": 2.18, "F6–P7": 1.59, "P7–F8": 1.59, "P7–F9": 1.58, "Rh1–P11": 2.44, "F10–P11": 1.7, "P11–F12": 1.6, "P11–F13": 1.59}, "bader_charge_e": -0.26, "bader_charges_e": {"Rh1": 0.04, "C2": -0.26, "F6": -0.8, "P7": 2.41, "F8": -0.78, "F9": -0.8, "F10": -0.77, "P11": 2.19, "F12": -0.79, "F13": -0.8}, "work_function_eV": {"clean": 5.14, "with_it": 5.34}, "d_band_centre_of_the_bonded_atoms_when_clean_eV": -1.76, "largest_move_of_a_slab_atom_Å": 0.26, "wavenumbers_cm-1": "28 37 48 56 70 90 105 112 122 143 156 176 183 197 210 215 258 267 313 326 370 372 393 482 491 507 647 737 752 783 790 808 819 1198 1258 1373 1944 2978 3060", "structure_Å": "Rh1 0.00 0.00 0.92; C2 -1.18 1.54 1.90; H3 -1.55 1.23 2.88; H4 -2.08 2.20 1.47; H5 -0.42 2.33 1.97; F6 -1.96 -1.73 2.96; P7 -0.46 -1.40 2.52; F8 0.01 -0.94 3.96; F9 0.14 -2.86 2.58; F10 3.81 1.04 2.09; P11 2.23 0.49 1.79; F12 1.72 1.51 2.90; F13 2.53 -0.81 2.67; Rh(s) -0.11 1.41 -1.39; Rh(s) 0.42 -1.28 -1.40; Rh(s) 2.28 0.51 -0.46; Rh(s) -2.33 0.95 0.07; Rh(s) -1.81 -1.76 0.03"}, "doubts": ["Some of these results are doubtful; see the notes after them."], "notes_on_the_results": {"doubts": ["In DFT 3 of its 4 starts didn't stay whole, and the lowest of those became Rh(CH3)(PF3)* + PF3*, so this minimum may be a high and short-lived one, whose energy is no guide to how strongly the face binds it."]}, "run_times": ["a search for a fragment's poses with the learned potential PET-MAD (133 atoms): 1,310 s on 16 vCPUs (Intel Xeon).", "relaxations with a learned potential, and not DFT (133 atoms): 42 s on one shared H100.", "rev-vdW-DF2 relaxation of a slab, 5 runs (120 to 133 atoms): 124 to 1,226 s each on 16 vCPUs (AMD EPYC, Intel Xeon).", "rev-vdW-DF2 single point on a slab, with a search for lower electronic states, 3 runs (120 to 133 atoms): 351 to 707 s each on 16 vCPUs (Intel Xeon).", "r²SCAN+rVV10 single point on a slab, with a search for lower electronic states, 2 runs (120 to 133 atoms): 295 to 384 s each on 16 vCPUs (AMD EPYC).", "optB88-vdW single point on a slab, with a search for lower electronic states, 2 runs (120 to 133 atoms): 85 to 101 s each on 16 vCPUs (AMD EPYC).", "RPBE single point on a slab, with a search for lower electronic states, 2 runs (120 to 133 atoms): 110 to 174 s each on 16 vCPUs (AMD EPYC, Intel Xeon).", "rev-vdW-DF2 force constants of an adsorbate by finite differences in the DFT code, 3 runs (133 atoms): 1,173 to 3,989 s each on 16 vCPUs (AMD EPYC, Intel Xeon)."]}